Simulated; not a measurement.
{"formula": "K4GeSe4", "space_group": "P-43n", "property": "point defect", "of": {"defect": "Tb on K's site", "site": ["K", "24i", 0.089, 0.3507, 0.8677]}, "method": {"name": "r²SCAN+rVV10 supercell at one k-point, searched from several starting structures in PBEsol, corrected for its size, and set against HSE06's band edges, with the 4f electrons of Tb held in the core, as many as Tb³⁺ has", "program": "VASP 6.6.1, with our DFT code for the band edges and the permittivity, and pydefect 0.10.1 for the correction", "known_error": "This sort of defect wasn't checked systematically, but donors' levels deeper than 0.1 eV were 0.4 eV from measured ones on average, and anion vacancies' 0.6 eV; any level at which the 4f shell of Tb gains or loses an electron is missing, and so is any charge that needs one; formation energies were 0.5 eV off for Schottky and Frenkel pairs, nearly all in halides, and a like calculation of neutral oxygen vacancies was 0.8 eV off."}, "notes": ["The 4f electrons of Tb are held in the core, so any band edge, level or trapping that they would bring is left out.", "The remaining notes are on the crystal's structure and ground state.", "The gap in r²SCAN+rVV10 is typically 20 to 30% too narrow, by our tests."], "caution": "Some of these results are doubtful; see the notes after them.", "structure": {"cell": {"a": 13.19}, "sites": [["K", "8e", 0.1498, 0.1498, 0.1498], ["K", "24i", 0.089, 0.3507, 0.8677], ["Ge", "2a", 0, 0, 0], ["Ge", "6c", 0.25, 0.5, 0], ["Se", "8e", 0.3969, 0.3969, 0.3969], ["Se", "24i", 0.0984, 0.3472, 0.614]], "relaxed_in": "r²SCAN+rVV10", "starting_structure": "a calculated one from the Materials Project"}, "values": {"host_band_gap_eV": 3.23, "stable_charges": null, "transition_levels": [{"charges": "+2/+1", "above_valence_band_eV": null, "below_conduction_band_eV": null}, {"charges": "+1/0", "above_valence_band_eV": null, "below_conduction_band_eV": null}, {"charges": "0/-2", "above_valence_band_eV": 2.65, "below_conduction_band_eV": 0.58}], "formation_energy_with_fermi_level_at_valence_band_top_eV": {"+2": -0.64, "+1": null, "0": 3.02, "-1": 5.69, "-2": 8.32}, "formation_energy_with_fermi_level_in_mid_gap_eV": null, "growth_for_these_energies": {"favours_the_defect": "most", "chemical_potentials_from_elements_at_0_K_eV": {"Tb": -4.5, "K": -1.34}, "in_equilibrium_with": ["solid K₃GeSe₃ from the Materials Project", "solid KTbSe₂ (structure by analogy)"]}, "unpaired_electrons_outside_4f_shells": {"+2": 0, "+1": 1, "0": 0, "-2": 0}}, "ground_state": {"method": "r²SCAN+rVV10", "program": "our DFT code", "energy_above_hull_meV_per_atom": 0, "magnetic_order": "none"}, "notes_on_the_results": {"notes": ["Charges from +2 to −2 were calculated, in a supercell of 72 atoms whose images lie 13.2 Å apart. There, at one mean-value k-point, away from Γ, VASP relaxed 23 defect structures with PBEsol, and then, with r²SCAN+rVV10, the best at each charge that the defect held. A relaxation stops, often at its first step in the second functional, once it is predicted to gain under 4 meV more in the first or 8 meV in the second, and that gain is counted. One that runs out of steps may have up to 50 meV left. The size correction (after Kumagai and Oba) uses a static permittivity of 6.6. Of two sites it is on the one that is lowest at a charge of +2, by 0.29 eV in PBEsol. Its other charges were started only there, and on another site its levels may differ.", "Aligned by the mean electrostatic potential, HSE06's valence-band top lies 0.35 eV below r²SCAN+rVV10's, and its conduction-band bottom 0.26 eV above r²SCAN+rVV10's, whose gap is 2.62 eV with the supercell's settings. Unless it is said below, a deep level stays put while those edges move, so its depth changes by that edge's shift.", "The charges' crossing (+2/0) lies 1.83 eV above the valence-band top. The level (0/−2) takes more than one electron at once, but there the charge −1 lies 0.02 eV higher, so near that a negative U isn't shown.", "At a charge of +2, it has 6 Se at 2.86 to 3.09 Å and 1 Ge at 3.20 Å, where K had 6 Se at 3.27 to 3.47 Å and 1 Ge at 3.38 Å. At a charge of 0, it has 6 Se at 2.69 to 3.15 Å and 1 Ge at 3.33 Å, where K had 6 Se at 3.27 to 3.47 Å and 1 Ge at 3.38 Å, and lies 0.3 Å off the site, and one Se atom has moved 1.2 Å towards the defect's site. At a charge of −2, it has 5 Se at 2.67 to 3.24 Å and 1 Ge at 3.37 Å, where K had 6 Se at 3.27 to 3.47 Å and 1 Ge at 3.38 Å (of which 1 Se is now 3.75 Å away), and lies 0.9 Å off the site, and 2 Se atoms have moved 1.3 Å off their sites. At a charge of +1 the defect has the localised electron. 27% of its orbital is on one Ge, with 53% in all on four Se and 9% on one Tb, up to 5.1 Å away. The Ge's 4 bonds to Se, of 2.35 to 2.44 Å, lengthen by between 0.09 and 0.35 Å.", "The following capture's numbers are only for information, and aren't settled, since the energy of one of its two charges isn't. At a charge of +1 the defect can capture a hole from the valence-band top, which frees 1.38 eV. The atoms then move, by 5.6 amu^½ Å in mass-weighted distance, and give 0.80 eV to phonons, so the emission peaks at 0.58 eV. Of that relaxation, 0.15 eV is the correction for the cell's size, mostly for the ions' polarisation beyond it. The motion and its forces are only those within the cell. By the forces that set off that motion, the phonons' mean energy is 20 meV, and so the Huang–Rhys factor is 39. That makes the band 0.30 eV wide at half its height in the cold, and 0.49 eV at 300 K. The two states' parabolas cross 0.11 eV up, which is the classical barrier to capture without light. Any error in HSE06's gap passes into these energies.", "At a charge of +1 the electron is loosely trapped. In our tests such ones came out up to 1.1 eV deeper than in HSE06, so that charge's energy and levels aren't settled. That charge may be the lowest in mid-gap, so the energy there isn't settled.", "These numbers aren't settled, and are only for information. The charges that came out stable are +2, +1, 0 and −2. With the Fermi level at the valence-band top, the formation energy came out at 0.74 eV at a charge of +1. A localised carrier's energy is from an orbital of the distorted cell without it, and moves with its band edge from r²SCAN to HSE06. Counted from the valence-band top, the runs put the level (+2/+1) at 1.38 eV and the level (+1/0) at 2.28 eV. In mid-gap the formation energy came out at 2.35 eV.", "With the Fermi level less than 0.32 eV above the valence-band top its energy is below zero, so it would form until it had pushed the Fermi level back.", "By this method, the last electron at a charge of −2 is bound hardly more deeply, if at all, than one that traps itself in the perfect crystal, which gains 0.49 eV with its self-interaction avoided. So it may belong or pass to the host, and that charge may not be stable. Only the nearest neighbours are listed, so longer bonds may be left out. HSE06 often makes so wide a gap too narrow, by a few tenths of an eV or, in the widest, by over 2 eV, so levels may lie further from one edge or both than is given, and one just inside the true gap may be missed. The edges' error also passes into the formation energies of charged states, and of those with a shallow or localised carrier."]}, "run_times": {"this_property": ["Our DFT code, r²SCAN single point (72 atoms, 4 k-points): 59 s on 4 vCPUs (Intel Xeon).", "Our DFT code, r²SCAN single point (72 atoms, 3×3×3 k-mesh): 55 s on 16 vCPUs (Intel Xeon).", "Our DFT code, r²SCAN single point with band energies, 4 runs (72 atoms): from 40 s (4 k-points, bands at 7 k-points) to 63 s (4 k-points, bands at 6 k-points) on 16 vCPUs (Intel Xeon), summing to 3.5 min.", "Our DFT code, HSE06 single point with band energies (72 atoms, 4 k-points, bands at 1 k-point): 46 min on 32 vCPUs (Intel Xeon).", "Our DFT code, r²SCAN DFPT Γ-point phonons, permittivity and Born charges with their ground state (72 atoms, 2×2×2 k-mesh, 4×4×4 k-mesh for the field's response in a reduced basis): 2.3 h on 32 vCPUs (Intel Xeon).", "pydefect, finite-size charge corrections, 28 runs: 2 to 4 s each on 4 vCPUs, summing to 77 s.", "Its runs, timed or not, include those on the perfect crystal, and any on an element, but not those behind its hull of competing phases."]}}